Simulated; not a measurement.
{"formula": "Sr4O(SeO3)Se2", "space_group": "Pm", "property": "point defect", "of": {"defect": "Cl on O's site", "site": ["O", "1b", 0.6701, 0.5, 0.332]}, "method": {"name": "DD-RSH-CAM supercell at one k-point, with the atoms held where r²SCAN left them after a search in PBEsol, and corrected for its size", "program": "VASP 6.6.1, with our DFT code for the band gap and the permittivities, and pydefect 0.10.1 for the correction", "known_error": "Seventeen donors' levels were 0.19 eV from measured ones on average, but the six deeper than 0.1 eV were 0.4 off and the worst 1.7."}, "notes": ["VASP then ran DD-RSH-CAM on four of the defect's structures and on the perfect cell, with the atoms held. Those are the states that were stable in r²SCAN or might become so, and the hybrid hasn't tested any other charge. The valence-band top is the perfect cell's highest level, moved by r²SCAN's step from its k-point to the true top, and the gap of 4.2 eV is DD-RSH-CAM's by our DFT code. DD-RSH-CAM's share of exact exchange falls from 100% at short range to 24% at long range, which is the inverse of the crystal's electronic permittivity, and is half way between at 0.4 Å.", "Only the nearest neighbours are listed, so longer bonds may be left out.", "In our tests on nine oxides of Zn, Cd or main-group metals, DD-RSH-CAM's gap was always wider than the measured one, by 0.7 eV on average. So this gap may be too wide, and levels may lie nearer one edge or both than is given.", "The remaining notes are on the crystal's structure and ground state.", "The gap in r²SCAN is typically 20 to 30% too narrow, by our tests."], "caution": "Some of these results are doubtful; see the notes after them.", "values": {"host_band_gap_eV": 4.19, "stable_charges": [1, -1], "transition_levels": [{"charges": "+1/-1", "above_valence_band_eV": 3.03, "below_conduction_band_eV": 1.16}]}, "structure": {"cell": {"a": 4.202, "b": 9.215, "c": 6.625, "beta": 108.35}, "sites": [["Sr", "1a", 0, 0, 0], ["Sr", "1b", 0.0506, 0.5, 0.0975], ["Sr", "2c", 0.7482, 0.2758, 0.4988], ["O", "1a", 0.8819, 0, 0.5886], ["O", "1b", 0.6701, 0.5, 0.332], ["O", "2c", 0.1809, 0.1422, 0.3557], ["Se", "1a", 0.2561, 0, 0.5379], ["Se", "2c", 0.4516, 0.2586, 0.8931]], "relaxed_in": "r²SCAN", "starting_structure": "a calculated one from the Alexandria database"}, "ground_state": {"method": "r²SCAN", "program": "our DFT code", "energy_above_hull_meV_per_atom": 116, "magnetic_order": "none"}, "notes_on_the_results": {"notes": ["Charges from +1 to −1 were calculated, in a supercell of 55 atoms whose images lie 11.3 Å apart. There, at one mean-value k-point, away from Γ, VASP relaxed eleven defect structures with PBEsol, and then, with r²SCAN, the best at each charge that the defect held. A relaxation stops, often at its first step in the second functional, once it is predicted to gain under 4 meV more in the first or 8 meV in the second, and that gain is counted. One that runs out of steps may have up to 50 meV left. The size correction (after Kumagai and Oba) uses a static permittivity of 11.5 to 14.8 by axis. Of three sites it is on the one that is lowest at a charge of +1, by 0.97 and 2.85 eV in PBEsol. Its other charges were started only there, and on another site its levels may differ.", "As the Fermi level rises through the gap, the defect's charge goes from +1 to −1. (+1/−1) lies 3.03 eV above the valence-band top and 1.16 eV below the conduction-band bottom. It takes more than one electron at once (negative U), and there the charge 0 lies 0.44 eV higher.", "Counting from the valence-band top, the study from r²SCAN's energies, in HSE06's gap of 3.4 eV, has (+1/0) at 1.90 eV; (0/−1) unsettled at 2.37 eV. That puts (+1/0) 1.45 eV below HSE06's conduction-band bottom. That study's energy at a charge of 0 isn't plain r²SCAN's, whose self-interaction tends to spread a carrier. The trapped electron's energy is taken from its orbital, as calculated in the same structure without that carrier. Not all of that study's levels are settled.", "At a charge of +1, it has 4 Sr at 2.71 to 2.99 Å, where O had 4 Sr at 2.32 to 2.58 Å. At a charge of −1, it has 4 Sr at 2.69 to 3.05 Å, where O had 4 Sr at 2.32 to 2.58 Å, and 2 O atoms have moved 0.7 to 0.9 Å off their sites.", "At a charge of −1, DD-RSH-CAM leaves a force of 2.8 eV/Å, net of any in the perfect cell, on an atom, so that state might gain up to some tenths of an eV by relaxing. With self-interaction taken out, the study in r²SCAN traps an electron 1.45 eV from the conduction-band bottom, at a charge of 0. Methods can differ by half an eV or more on such a carrier, even on one structure."]}, "run_times": {"this_property": ["Our DFT code, r²SCAN DFPT permittivity and Born charges with their ground state (11 atoms, 60 k-points, further k-points of its own for the field's response): 30 s on 16 vCPUs (Intel Xeon).", "Our DFT code, RPA@r²SCAN dielectric matrix at one q-point with its ground state (11 atoms, 3 k-points, 1,016 empty bands, 150 eV screening cutoff): 39 s on 16 vCPUs (Intel Xeon).", "Our DFT code, DD-RSH-CAM single point (11 atoms, 40 k-points): 64 s on 16 vCPUs (Intel Xeon).", "Our DFT code, DD-RSH-CAM's screened stand-in single point with band energies (11 atoms, 40 k-points, bands at 4 k-points): 2.7 min on 16 vCPUs (Intel Xeon).", "Our DFT code, r²SCAN single point (11 atoms, 40 k-points): 14 s on 4 vCPUs (AMD EPYC).", "Our DFT code, HSE06 single point with band energies (11 atoms, 40 k-points, bands at 4 k-points): 97 s on 16 vCPUs (AMD EPYC).", "Our DFT code, r²SCAN single point with band energies (11 atoms, 90 k-points, bands at 4 k-points): 19 s on 4 vCPUs (AMD EPYC).", "Our DFT code, r²SCAN DFPT Γ-point phonons, permittivity and Born charges with their ground state (11 atoms, 60 k-points, further k-points of its own for the field's response): 40 s on 16 vCPUs (AMD EPYC).", "pydefect, finite-size charge corrections, 22 runs: 2 to 3 s each on 4 vCPUs, summing to 48 s.", "Its runs, timed or not, include those on the perfect crystal, and the semilocal search for the defect's structures."]}}